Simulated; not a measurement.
{"formula": "CaFeV(P2O7)2", "space_group": "P1", "property": "surface energy and band edges", "of": {"face": "(0 1 1)", "terminations": ["O, with 2 O at 0.53 Å and CaP at 1.09 Å beneath it as cut", "O, with 2 O at 0.23 Å beneath it as cut"]}, "method": {"name": "r²SCAN+U (U = 2.5 eV on Fe and 1 eV on V) on a slab", "program": "dft"}, "notes": ["The cut breaks 4.0 Ca–O (2.41 to 2.61 Å), 4.0 Fe–O (1.95 to 2.15 Å) and 2.0 V–O (2.00 Å) bonds per nm², for the two new faces together.", "The slab's two sides differ, so its energy and stress are their means, and any pair of numbers is in the order of the terminations.", "With a U, the d or f electrons at a face may have several states, and no other was sought.", "The slab is bare and stoichiometric. A learned potential (PET-OMat) chose its cut.", "The remaining notes are on the crystal's structure and ground state.", "In our tests on oxides, the gap in r²SCAN with a U missed measured ones by 0.5 eV on average, and was about as often too wide as too narrow.", "r²SCAN+U can choose the wrong magnetic order, or give one to a crystal that really has none."], "caution": "Some of these results are doubtful; see the notes after them.", "structure": {"cell": {"a": 4.842, "b": 7.149, "c": 7.947, "alpha": 89.17, "beta": 88.82, "gamma": 73.11}, "sites": [["Ca", "1a", -0.0103, -0.0062, 0.0139], ["Fe", "1a", 0.012, 0.0052, 0.5646], ["V", "1a", 0.5688, 0.4749, 0.0732], ["P", "1a", 0.025, 0.6168, 0.8318], ["P", "1a", 0.1817, 0.2548, 0.2743], ["P", "1a", 0.4067, 0.2294, 0.7636], ["P", "1a", 0.5721, 0.8573, 0.3305], ["O", "1a", 0.0679, 0.2372, 0.4486], ["O", "1a", 0.1903, 0.6453, 0.9895], ["O", "1a", 0.1914, 0.1093, 0.7774], ["O", "1a", 0.235, 0.4529, 0.7198], ["O", "1a", 0.3642, 0.0345, 0.2143], ["O", "1a", 0.3749, 0.3855, 0.2626], ["O", "1a", 0.4009, 0.8448, 0.4887], ["O", "1a", 0.5454, 0.231, 0.9355], ["O", "1a", 0.6236, 0.1678, 0.6238], ["O", "1a", 0.6334, 0.6902, 0.2104], ["O", "1a", 0.7598, 0.5554, 0.8751], ["O", "1a", 0.8453, 0.9192, 0.3553], ["O", "1a", 0.9497, 0.293, 0.1392], ["O", "1a", 0.9527, 0.8107, 0.738]], "relaxed_in": "r²SCAN+U (U = 2.5 eV on Fe and 1 eV on V)", "starting_structure": "a calculated one from the Alexandria database", "slab": {"atoms": 63, "thickness_A": 15.6, "surface_cell": {"a": 4.84, "b": 10.61, "gamma": 79.6}}}, "values": {"mean_surface_energy_J_per_m2": null, "ionisation_energy_eV": null, "electron_affinity_eV": null}, "ground_state": {"method": "r²SCAN+U", "program": "dft", "energy_above_hull_meV_per_atom": 18, "magnetic_order": "ferrimagnetic", "kind_of_order_is_decided_in_this_method": false}, "notes_on_the_results": {"notes": ["Those differ slightly, which adds to the error of any difference between the runs, and can by itself fail a check.", "As cut, the slab has an electric field inside, from a polar cut or from charge that passes between its sides, and it wasn't relaxed. Another termination of this face needn't have one. Such a field tilts a slab's levels, and makes its energy depend on its thickness. So its figures are unreliable, and none is given as a value.", "The remaining notes are on the crystal's structure and ground state.", "The magnetic order is undecided, since the lowest states are too close to rank with confidence."], "on_the_method": {"known_error": "None applies, since it gives no value."}}, "run_times": {"this_property": ["The learned potential PET-OMat, first guess at the structure, which DFT may not use (21 atoms): 17 s on 4 vCPUs (AMD EPYC).", "The learned potential PET-OMat, screening and relaxations of candidate slabs, 5 runs (at most 96 atoms): from 1.9 min (1 face) to 11 min (14 faces) on 16 vCPUs, summing to 24 min.", "r²SCAN+U single point, 2 runs (spin-polarised, cell with vacuum): 7.0 min (63 atoms, 10 k-points) and 40 min (126 atoms, 9 k-points) on 16 vCPUs (AMD EPYC).", "r²SCAN+U single point, 2 runs (84 atoms, spin-polarised, cell with vacuum): 52 min (10 k-points) and 2.2 h (72 k-points) on 32 vCPUs (Intel Xeon).", "r²SCAN+U single point, 18 runs (spin-polarised): from 16 s (21 atoms, 50 k-points) to 35 min (63 atoms, 84 k-points, cell with vacuum) on 16 vCPUs, summing to 2.6 h.", "r²SCAN+U single point (126 atoms, 48 k-points, spin-polarised, cell with vacuum): 25 min on 32 vCPUs (AMD EPYC).", "r²SCAN+U single point, with its SCF unconverged, 2 runs (spin-polarised, cell with vacuum): 21 min (84 atoms, 10 k-points) and 48 min (126 atoms, 9 k-points) on 16 vCPUs (AMD EPYC).", "r²SCAN+U single point, with its SCF unconverged (84 atoms, 72 k-points, spin-polarised, cell with vacuum): 1.9 h on 32 vCPUs (Intel Xeon).", "r²SCAN+U single point, out of memory, 2 runs (spin-polarised, cell with vacuum): 8 s (126 atoms, 9 k-points) and 21 s (84 atoms, 72 k-points) on 32 vCPUs.", "r²SCAN+U relaxation in a fixed cell, 8 runs (spin-polarised): from 29 s (21 atoms, 54 k-points, 6 steps) to 33 min (105 atoms, 30 k-points, cell with vacuum, 10 steps) on 16 vCPUs, summing to 66 min.", "r²SCAN+U single point with band energies, 2 runs (spin-polarised): 16 s (21 atoms, 32 k-points, bands at 1 k-point) and 30 min (105 atoms, 56 k-points, bands at 20 k-points, cell with vacuum) on 16 vCPUs.", "HSE06 single point with band energies (21 atoms, 32 k-points, bands at 4 k-points, spin-polarised): 1.8 min on 16 vCPUs (AMD EPYC).", "Together these used 279 vCPU-hours.", "These runs were for 5 cuts of its faces together."]}}